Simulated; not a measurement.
{"formula": "EuMnSbF", "space_group": "P4/nmm", "property": "lattice thermal conductivity", "of": {"temperature_K": 300}, "method": {"name": "the phonons' Boltzmann equation with three-phonon, four-phonon and isotope scattering but none by spins, and wave-like tunnelling between branches, on forces from r²SCAN", "program": "The DFT code, phono3py 4.13 and FourPhonon 1.3, with our own scripts for the force constants", "known_error": "In our test of r²SCAN near 300 K on 44 crystals that are bonded in three dimensions, it lay typically 13% above single crystals' measured values and 50% above polycrystals', and one in ten was off by a factor of 2. None of those was a metal or a magnet, or held hydrogen."}, "notes": ["The conductivity is a mean over directions, for the perfect lattice as it is at 0 K, whether or not that survives to this temperature.", "The force constants were fitted to the forces in 90 randomly displaced supercells, without the long-range forces of Born charges, for which the crystal's gap in r²SCAN is too narrow.", "The strongest bonds set the cubic forces' share, which says little of a loosely held atom.", "The carriers' medians are weighted by the heat that each mode carries, and that of the free path needn't be the product of the other two. These medians follow whichever modes still carry the heat, so more scattering can raise them.", "Branches are counted from the lowest at each wavevector.", "The phonons' mesh has 1,183 wavevectors, and a listed mode's share of the heat is that of all its equivalent wavevectors together. The modes nearest Γ also stand for the longer waves that the mesh misses, so their shares, and those of the lowest frequencies, depend on the mesh.", "Tunnelling between branches is in the conductivity, and is left out of the shares of the heat and of the medians.", "The heat capacity and the diffusivity too are the vibrations' alone.", "Wavevectors q are in the reciprocal axes of the conventional cell.", "The values leave out spin–orbit coupling.", "The remaining notes are on the crystal's structure and ground state.", "r²SCAN can make the volume of a compound of divalent Eu 5% too small.", "r²SCAN puts europium's filled 4f states too high, so the real gap may be much wider than r²SCAN's.", "With spin–orbit coupling a gap in r²SCAN is usually too narrow, so it needn't be nearer the real one than the gap without.", "r²SCAN can choose the wrong magnetic order, or give one to a crystal that really has none."], "caution": "Some of these results are doubtful; see the notes after them.", "structure": {"origin_choice": 2, "cell": {"a": 4.276, "c": 9.355}, "sites": [["Eu", "2c", 0.25, 0.25, 0.3578], ["Mn", "2a", 0.75, 0.25, 0], ["Sb", "2c", 0.25, 0.25, 0.818], ["F", "2b", 0.75, 0.25, 0.5]], "relaxed_in": "r²SCAN", "starting_structure": "a measured one from the Crystallography Open Database"}, "values": {"conductivity_W_per_m_K": 3.8, "conductivity_by_axis_W_per_m_K": {"a": 4.2, "b": 4.2, "c": 3.0}, "isotopically_pure_conductivity_W_per_m_K": 3.8, "conductivity_in_100_nm_grains_W_per_m_K": 2.8, "conductivity_by_axis_within_one_100_nm_grain_W_per_m_K": {"a": 3.1, "b": 3.1, "c": 2.1}, "frequency_below_which_heat_is_carried_in_100_nm_grains_cm-1": {"50%": 60, "90%": 159}, "percent_of_heat_by_the_lowest_three_branches_in_100_nm_grains": 53, "lattice_thermal_diffusivity_mm2_per_s": 2.0, "isochoric_heat_capacity_MJ_per_m3_K": 1.84, "heat_carriers": {"median_free_path_nm": 17, "median_speed_km_per_s": 1.7, "median_lifetime_ps": 9.9, "percent_of_heat_capacity_that_carries_half_the_heat": 3.1}, "frequency_below_which_heat_is_carried_cm-1": {"50%": 50, "90%": 113}, "percent_of_heat_by_frequency_cm-1": {"0 to 20": 15, "20 to 40": 24, "40 to 60": 21, "60 to 80": 19, "80 to 100": 8, "100 to 120": 3, "120 to 140": 1, "140 to 160": 1, "160 to 180": 2, "180 to 200": 1, "over 200": 4}, "percent_of_heat_by_branch": {"1": 23, "2": 16, "3": 24, "4": 7, "5": 7, "6": 4, "7 to 24": 20}, "modes_that_carry_the_most_heat": [{"branch": 3, "at": "q = (1/13, 0, 0)", "equivalent_wavevectors": 4, "frequency_cm-1": 22, "speed_km_per_s": 3.6, "lifetime_ps": 76, "percent_of_heat": 4.5}, {"branch": 3, "at": "q = (0, 0, 1/7)", "equivalent_wavevectors": 2, "frequency_cm-1": 15, "speed_km_per_s": 2.9, "lifetime_ps": 210, "percent_of_heat": 3.1}, {"branch": 1, "at": "q = (1/13, 0, 1/7)", "equivalent_wavevectors": 8, "frequency_cm-1": 13, "speed_km_per_s": 1.7, "lifetime_ps": 140, "percent_of_heat": 2.9}, {"branch": 3, "at": "q = (1/13, 0, 1/7)", "equivalent_wavevectors": 8, "frequency_cm-1": 29, "speed_km_per_s": 3.6, "lifetime_ps": 18, "percent_of_heat": 1.6}, {"branch": 3, "at": "q = (1/13, 1/13, 0)", "equivalent_wavevectors": 4, "frequency_cm-1": 30, "speed_km_per_s": 3.4, "lifetime_ps": 33, "percent_of_heat": 1.5}, {"branch": 1, "at": "q = (1/13, 1/13, 0)", "equivalent_wavevectors": 4, "frequency_cm-1": 19, "speed_km_per_s": 2.2, "lifetime_ps": 82, "percent_of_heat": 1.4}, {"branch": 1, "at": "q = (1/13, 0, 0)", "equivalent_wavevectors": 4, "frequency_cm-1": 12, "speed_km_per_s": 2.0, "lifetime_ps": 74, "percent_of_heat": 1.3}, {"branch": 2, "at": "q = (1/13, 0, 1/7)", "equivalent_wavevectors": 8, "frequency_cm-1": 17, "speed_km_per_s": 2.1, "lifetime_ps": 37, "percent_of_heat": 1.2}], "heat_capacity_weighted_anharmonic_linewidth_percent_of_frequency": 1.5, "cubic_forces_at_classical_thermal_displacements_percent_of_harmonic": 22, "four_phonon_percent_of_heat_carrying_phonons_scattering": 10, "tunnelling_percent_of_conductivity": 2}, "ground_state": {"method": "r²SCAN", "program": "dft", "energy_above_hull_meV_per_atom": 0, "magnetic_order": "antiferromagnetic", "kind_of_order_is_decided_in_this_method": false}, "notes_on_the_results": {"notes": ["The forces are those of the antiferromagnetic state that was calculated, at 0 K. Its spins then have less symmetry than the crystal, so the fit averages the force constants over their domains, and misses the harmonic forces by 1.5%. Heat that the spins carry is left out, and so is their scattering of phonons. That scattering would lower the lattice's part, above all where the spins are disordered. In our test at 300 K, MnF₂, MnO and MnTe, and NiO and Fe₂O₃ with a U, came out at 0.7 to 1.4 times their measured conductivities, but Cr₂O₃ at 3.4 times.", "The conductivity would be 14% higher without four-phonon scattering, and 3% lower in the relaxation-time approximation.", "Our own correction for the longest sound waves, which phono3py's mesh samples poorly, gives 9% of the conductivity.", "The grains' walls are taken to scatter every phonon. The conductivity in grains includes 0.08 W/(m K) of tunnelling, which was calculated again with the walls' scattering added to the modes' widths. The values by axis within one grain include tunnelling.", "By the fitted force constants, the lowest optical mode at Γ is 70 cm⁻¹, moving the atoms mostly perpendicular to c, with 47% of its kinetic energy on Eu, 29% on Sb and 21% on Mn; and the lowest mode of the waves that double the cell, at Z, is 38 cm⁻¹, moving the atoms mostly perpendicular to c, with 76% of its kinetic energy on Eu and 13% on Sb. Under 40 cm⁻¹ the fit can be off by tens of cm⁻¹, and can hide a weak instability. A mode can be low because its atoms are heavy, so these shares needn't show which atom is held most loosely.", "A separate calculation of its harmonic spectrum, by frozen waves, found no imaginary mode at its own wavevectors.", "The remaining notes are on the crystal's structure and ground state.", "The magnetic order is undecided, since the lowest states are too close to rank with confidence.", "In its magnetic order, a distortion strains the crystal by up to 0.2%, which is averaged out in the structure that is given."]}, "run_times": {"this_property": ["Drawing of randomly displaced supercells: 1 s on 4 vCPUs (AMD EPYC).", "r²SCAN single point, 94 runs (spin-polarised): from 31 s (32 atoms, 3×3×3 k-mesh) to 2.6 min (40 atoms, 4×4×4 k-mesh) on 16 vCPUs, summing to 1.7 h.", "phono3py and FourPhonon, phonon Boltzmann transport with three-phonon scattering and randomly sampled four-phonon processes, after a fit of force constants to given forces (8 atoms, 1,183 three-phonon q-points): 2.1 min on 16 vCPUs (AMD EPYC).", "Together these used 28 vCPU-hours."]}}